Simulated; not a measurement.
{"formula": "RbNa3Li12Si4O16", "space_group": "I4/m", "property": "refractive index and optical absorption", "method": {"name": "r²SCAN by independent particles, moved to HSE06's gap, without excitons, local fields, phonons or spin–orbit coupling", "program": "dft", "known_error": "In our tests on 54 crystals with direct gaps over 1.2 eV, it missed the refractive index measured below the gap by 3% on average, while Abbe numbers were about a quarter too high, and absorption near the edge was often only half the measured."}, "notes": ["The onsets share the error of HSE06's gap. In our tests on 19 crystals other than halides to which it gave over 6 eV, HSE06 missed the measured gap, mostly an edge of absorption, by 0.65 eV on average, and was usually too narrow.", "The remaining notes are on the crystal's structure and ground state.", "The gap in r²SCAN is typically 20 to 30% too narrow, by our tests."], "values": {"refractive_index_at_long_wavelengths": 1.58, "electronic_permittivity": 2.5, "refractive_index_at_589_nm": 1.59, "refractive_index_at_589_nm_by_polarisation": {"across c": 1.6, "along c": 1.59}, "birefringence_at_long_wavelengths": 0.008, "birefringence_at_589_nm": 0.009, "abbe_number": 67, "onset_of_direct_absorption_at_1_per_μm_eV": 7.29, "onset_above_band_gap_eV": 0.69, "onset_of_direct_absorption_at_10_per_μm_eV": 7.79, "direct_absorption_at_589_nm_per_μm": 0, "efficiency_of_an_ideal_solar_cell_0.5_μm_thick_by_direct_absorption_percent": 0.0}, "structure": {"cell": {"a": 10.843, "c": 6.285}, "sites": [["Rb", "2a", 0, 0, 0], ["Na", "2b", 0, 0, 0.5], ["Na", "4d", 0, 0.5, 0.25], ["Li", "8h", 0.0733, 0.2851, 0], ["Li", "16i", 0.1071, 0.7658, 0.256], ["Si", "8h", 0.2197, 0.5748, 0], ["O", "8h", 0.1067, 0.6739, 0], ["O", "8h", 0.161, 0.4347, 0], ["O", "16i", 0.084, 0.1964, 0.2837]], "relaxed_in": "r²SCAN", "starting_structure": "a calculated one from the Materials Project"}, "ground_state": {"method": "r²SCAN", "program": "dft", "energy_above_hull_meV_per_atom": 0, "magnetic_order": "none"}, "notes_on_the_results": {"notes": ["Every transition is moved up by 1.01 eV, which makes the least direct gap 6.69 eV, as in HSE06. The band gap in HSE06 is 6.59 eV, and without phonons nothing is absorbed between the two.", "The transition across r²SCAN's least direct gap, at Γ, is forbidden or nearly so: its Kane energy 2|p|²/m is under 0.01 eV. The first transition at that point whose mean Kane energy is 1 eV or more lies 0.59 eV higher.", "Direct absorption that is under 1 per μm, but can still matter in a thick piece, begins at the least direct gap of 6.69 eV.", "The polarisations' onsets lie close together: their spread, from where one reaches 1 per μm to where all do, is 0.05 eV.", "Up to 14 eV, the mean ε₂, smoothed, has peaks of 2.9 at 10.2 eV and 2.7 at 11.1 eV."]}, "run_times": {"this_property": ["HSE06 single point with band energies (36 atoms, 3×3×3 k-mesh, bands at 5 k-points): 33 s on 16 vCPUs (AMD EPYC).", "r²SCAN single point with independent-particle optics, 2 runs (36 atoms, 45 k-points): 17 s (1 k-point for the optics, 64 empty bands) and 5.8 min (95 empty bands) on 4 vCPUs (AMD EPYC).", "Together these used 33 vCPU-minutes."]}}